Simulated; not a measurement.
{"formula": "Cs3FeS3", "space_group": "Cmce", "property": "refractive index and optical absorption", "method": {"name": "r²SCAN+rVV10 by independent particles, moved to HSE06's gap, without excitons, local fields, phonons or spin–orbit coupling", "program": "dft", "known_error": "We have no test on magnets, and in our tests on 54 other crystals with direct gaps over 1.2 eV, it missed the refractive index measured below the gap by 3% on average."}, "notes": ["In a magnet one shift for all transitions is crude, and those within an ion's own shell, which colour many such crystals, are missing.", "HSE06 can open a false gap in a magnetic chalcogenide, pnictide or intermetallic compound of V, Cr, Fe, Co or Ni that is really a metal, or make a real gap far too wide: in one of our tests three times the measured one.", "The onsets share the error of HSE06's gap. In our tests on 44 magnetic insulators of 3d metals, HSE06 missed the measured gap, mostly an edge of absorption, by 0.7 eV on average, and was usually too wide.", "The remaining notes are on the crystal's structure and ground state.", "Without a U, the gap in r²SCAN+rVV10 of a compound with moments on an open d shell can be several times too narrow.", "r²SCAN+rVV10 can choose the wrong magnetic order, or give one to a crystal that really has none."], "structure": {"cell": {"a": 19.239, "b": 7.23, "c": 13.375}, "sites": [["Cs", "8f", 0, 0.1191, 0.1907], ["Cs", "16g", 0.1775, 0.1429, 0.8756], ["Fe", "8d", 0.4239, 0, 0], ["S", "8f", 0, 0.2177, 0.4422], ["S", "16g", 0.1422, 0.1249, 0.6216]], "relaxed_in": "r²SCAN+rVV10", "starting_structure": "a calculated one from the Materials Project"}, "values": {"refractive_index_at_long_wavelengths": 2.02, "electronic_permittivity": 4.08, "refractive_index_at_589_nm": 2.14, "refractive_index_at_589_nm_by_polarisation": {"along a": 2.21, "along b": 2.08, "along c": 2.13}, "birefringence_at_long_wavelengths": 0.094, "birefringence_at_589_nm": 0.134, "abbe_number": 8.6, "onset_of_direct_absorption_at_1_per_μm_eV": 2.87, "onset_above_band_gap_eV": 0.05, "onset_of_direct_absorption_at_10_per_μm_eV": 3.21, "direct_absorption_at_589_nm_per_μm": 0, "efficiency_of_an_ideal_solar_cell_0.5_μm_thick_by_direct_absorption_percent": 6.2}, "ground_state": {"method": "r²SCAN+rVV10", "program": "dft", "energy_above_hull_meV_per_atom": 0, "magnetic_order": "antiferromagnetic"}, "notes_on_the_results": {"notes": ["Every transition is moved up by 1.18 eV, which makes the least direct gap 2.82 eV, as in HSE06. That is also its band gap.", "The transition across r²SCAN+rVV10's least direct gap is weak: its Kane energy 2|p|²/m is 0.03 eV, as a mean over polarisations (0.00 along a, 0.03 along b and 0.05 along c). Several states lie at each end, and the Kane energy is summed over those at one end. The first transition at that point whose mean Kane energy is 1 eV or more lies 0.89 eV higher.", "Some polarisation reaches 1 per μm at 2.86 eV, and at 3.11 eV all of them do, a spread of 0.25 eV. By axis, it is first reached at 3.11 eV along a, 2.87 eV along b and 2.86 eV along c.", "Up to 10 eV, the mean ε₂, smoothed, has 5 peaks, of which the lowest in energy and the most prominent are 3.7 at 3.7 eV, 2.0 at 4.8 eV, 4.2 at 6.2 eV and 4.0 at 7.7 eV.", "Sunlight (AM1.5G) offers 2.9 mA/cm² above the band gap of 2.82 eV, of which a film 500 nm thick on a mirror, with no reflection at its front, absorbs 2.7. With only the radiative loss of a perfect absorber with that gap, a film's efficiency would be 6.2%."]}, "run_times": {"this_property": ["HSE06 single point with band energies (56 atoms, 4 k-points, bands at 1 k-point, spin-polarised): 2.2 min on 32 vCPUs (AMD EPYC).", "r²SCAN+rVV10 single point with independent-particle optics (56 atoms, 30 k-points, 357 empty bands, spin-polarised): 76 min on 32 vCPUs (AMD EPYC).", "r²SCAN+rVV10 single point with independent-particle optics (56 atoms, 30 k-points, 1 k-point for the optics, 149 empty bands, spin-polarised): 3.9 min on 16 vCPUs (AMD EPYC).", "Together these used 43 vCPU-hours."]}}